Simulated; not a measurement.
{"formula": "Pd8Au2S", "space_group": "P-1", "property": "band gap", "method": {"name": "HSE06, without phonons or spin–orbit coupling, but for the values that name the coupling", "program": "dft", "known_error": "In our tests HSE06 closed several narrow gaps, of up to 0.3 eV, and an optical one of 0.75 eV. A zero can also be false where the real crystal has a lower symmetry."}, "notes": ["The calculation keeps the crystal's symmetry, so it could miss a gap that needs orbitals or charges to order, or atoms to pair."], "values": {"band_gap_eV": 0.0, "band_gap_with_spin_orbit_eV": 0.0}, "structure": {"cell": {"a": 4.945, "b": 5.523, "c": 7.599, "alpha": 109.53, "beta": 91.05, "gamma": 115.83}, "sites": [["Pd", "2i", 0.0313, 0.431, 0.1679], ["Pd", "2i", 0.17, 0.0094, 0.2771], ["Pd", "2i", 0.2372, 0.7965, 0.5487], ["Pd", "2i", 0.4678, 0.2114, 0.9421], ["Au", "2i", 0.3705, 0.3977, 0.6507], ["S", "1a", 0, 0, 0]], "relaxed_in": "r²SCAN", "starting_structure": "a calculated one from the Alexandria database"}, "ground_state": {"method": "r²SCAN", "program": "dft", "energy_above_hull_meV_per_atom": 17, "band_gap_eV": 0.0, "band_gap_with_spin_orbit_eV": 0.0, "magnetic_order": "none"}, "notes_on_the_results": {"notes": ["When HSE06 is made self-consistent with spin–orbit coupling, there is still no gap."]}, "run_times": {"this_property": ["HSE06 single point with band energies (11 atoms, 90 k-points, bands at 14 k-points): 55 s on 16 vCPUs (Intel Xeon).", "HSE06 single point (11 atoms, 90 k-points): 54 s on 16 vCPUs (Intel Xeon).", "r²SCAN+SOC single point with band energies (11 atoms, 168 k-points, with a search for the band edges over many further k-points): 79 s on 16 vCPUs (Intel Xeon).", "HSE06+SOC single point with band energies (11 atoms, 90 k-points, bands at 5 k-points): 2.4 min on 32 vCPUs (AMD EPYC).", "Together these used 2.1 vCPU-hours."]}}